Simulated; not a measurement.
{"formula": "Y5Pd4In", "space_group": "P4/mmm", "property": "optical response and colour of a metal", "method": {"name": "r²SCAN", "program": "dft", "known_error": "In our tests on 21 metals, its reflectance near 633 nm missed the measured one by 4 percentage points in the median, but by 19 to 28 in copper, TiN and AuAl₂, and in an earlier test by 38 in VN."}, "notes": ["The spectrum is that of independent particles, without local fields or spin–orbit coupling. The free electrons' damping isn't calculated, but taken as 0.1 eV. The transitions between bands are smeared by 0.1 eV, and their lifetimes, which would smooth peaks and dips, are left out.", "A reflectance is a flat surface's at normal incidence, and the colour is that of its mirror reflection in daylight. They and ε are means over polarisations. The film is free-standing and has that mean ε, and the sunlight is AM1.5G. The sphere is far smaller than the wavelength, and a value for a range is a mean over photon energy.", "The lowest plasmon is taken as the first energy at which ε₁ rises through zero with an ε₂ under 2, or under 5 if that zero is sharp. The strongest peak of energy loss can lie far higher. Over 8 eV ε₁ often grazes zero, so the plasmon can be many eV wide, and another zero could have counted. Its energy hasn't been tested against measurement."], "structure": {"cell": {"a": 3.514, "c": 18.162}, "sites": [["Y", "1a", 0, 0, 0], ["Y", "2g", 0, 0, 0.1924], ["Y", "2g", 0, 0, 0.3829], ["Pd", "2h", 0.5, 0.5, 0.0956], ["Pd", "2h", 0.5, 0.5, 0.2891], ["In", "1d", 0.5, 0.5, 0.5]], "relaxed_in": "r²SCAN", "starting_structure": "a calculated one from the Alexandria database"}, "values": {"unscreened_plasma_energy_of_free_electrons_eV": 4.91, "least_unscreened_plasma_energy_over_polarisations_eV": 4.08, "polarisation_of_plasmon_and_onset": "across c", "lowest_plasmon_eV": 11.24, "interband_onset_eV": null, "reflectance_percent": {"450 nm": 39, "550 nm": 49, "633 nm": 50, "650 nm": 50}, "permittivity_at_633_nm": {"ε1": -2.5, "ε2": 11}, "interband_ε2": {"0.5 eV": 53, "0.75 eV": 20, "1 eV": 16, "1.25 eV": 15, "1.5 eV": 16, "2 eV": 11, "3 eV": 7.2, "5 eV": 9.6}, "plasmonic_quality_−ε1/ε2_at_633_nm": 0.22, "colour_CIELAB": {"L*": 75, "a*": -1, "b*": 10, "C*": 10}, "sunlight_absorbed_by_an_opaque_piece_percent": 42, "daylight_through_a_10_nm_film_percent": 40, "width_of_hyperbolic_range_eV": 0.0, "absorption_of_a_small_sphere_in_water_um2_per_um3": {"400 to 700 nm": 26, "700 to 1350 nm": 8.0}, "mean_interband_ε2_from_800_to_2500_nm": 20}, "ground_state": {"method": "r²SCAN", "program": "dft", "energy_above_hull_meV_per_atom": 37, "magnetic_order": "none"}, "notes_on_the_results": {"notes": ["The free electrons' plasma energy is 4.91 eV (5.3 across c and 4.1 along c). The plasmon is given for light polarised across c, where the crystal conducts best. That polarisation's ε₁ first rises through zero at 2.82 eV, but with an ε₂ of 7.9 that is too damped to count as a plasmon. The lowest zero that is sharp, or has little loss, is the plasmon at 11.24 eV.", "Up to 8 eV, the mean ε₂ of the transitions between bands has a local peak of 9.7 at 5.0 eV. For light polarised across c, the ε₂ of the transitions between bands is already over 1 at 0.3 eV, the lowest energy that is looked at, so no onset is given. A clear window, in which it stays under 1 just above the plasmon, is looked for only where the plasmon lies under 5 eV.", "At 633 nm, depending on the polarisation, it reflects 51% across c and 47% along c, a contrast of 4 points.", "The absorption of a small sphere of it in water has no strong, clear peak between 0.5 and 5 eV. The sphere's plasmon needs ε₁ near −3.5 and a small ε₂.", "From 2.82 eV to 3.04 eV, ε₁ is negative for one polarisation and positive for another. But to count as hyperbolic it has to be larger in size than ε₂ in both, and no such range is 0.05 eV wide. Within that stretch it comes nearest at 2.96 eV, where ε is 1.1 + 7.3i across c and −0.15 + 7.5i along c."]}, "run_times": {"this_property": ["r²SCAN single point with independent-particle optics (10 atoms, 288 k-points, 183 bands, k·p interpolation between the k-points): 2.6 min on 4 vCPUs (AMD EPYC)."]}}